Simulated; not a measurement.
{"formula": "BaCaAuN", "space_group": "Cmcm", "property": "orbital make-up of the electronic states", "method": {"name": "r²SCAN, with Löwdin's projections of the states", "program": "our DFT code", "known_error": "In our tests on 61 crystals, our DFT code and VASP agreed within 0.05 eV on a centre and 1 point on a share nine times in ten, but another choice of orbitals often changes a share by 10 to 60% of itself, and typically moves a centre by 0.1 eV, or by 0.3 for an early metal's d and 0.7 for a metal's p."}, "notes": ["Our DFT code projects the states on free atoms' orbitals, made orthogonal by Löwdin's method, and our own script averages over energy, so counts and shares are approximate.", "A shell's centre is the mean energy of the middle 80% of its filled states, over all its element's atoms, and its marks are the means around their 10% and 90% points. Its count includes its share of the bonds, so a formally empty shell has one too.", "What a shell has below the lowest energy that is counted, as in the 2s bands of N, O and F, is left out, so its count can be short.", "Energies are from the valence-band top, and states are counted down to −12 eV, or −17 for Ba 5p. A shell may have gaps between its marks, so its centre is a mean and needn't be a level. Weight in a distant band can pull a mark far out, and the centre too.", "The shares of the highest filled and the lowest empty state are means over any states that are degenerate with them. Those within 0.3 eV can differ, since a flatter band nearby can outweigh that state.", "The empty d shells of Ba and Ca are projected on for the shares, and not for the counts.", "The d shells of Ba and Ca are wide enough to take in part of the neighbours' states, so their weight in the filled states can be too high.", "These states are calculated without spin–orbit coupling, which would split Au 5d and Ba 5p.", "The remaining notes are on the crystal's structure and ground state.", "The ground state's two gaps alone don't show whether spin–orbit coupling has inverted the bands."], "caution": "Some of these results are doubtful; see the notes after them.", "values": {"filled_shells": {"Ba 5p": {"electrons_per_atom": 6.0, "centre_eV": -12.84, "lower_mark_eV": -13.5, "upper_mark_eV": -11.4}, "Au 5d": {"electrons_per_atom": 9.9, "centre_eV": -3.87, "lower_mark_eV": -4.7, "upper_mark_eV": -3.1}, "N 2p": {"electrons_per_atom": 4.8, "centre_eV": -0.8, "lower_mark_eV": -1.6, "upper_mark_eV": -0.4}}, "shares_within_0.3_eV_of_the_valence_band_top_percent": {"N 2p": 58, "Ba 5d": 10, "Ca 3d": 7, "Au 5d": 1, "the rest": 25}, "shares_within_0.3_eV_of_the_conduction_band_bottom_percent": {"Ba 5d": 35, "N 2p": 23, "Ca 3d": 3, "Au 5d": 1, "the rest": 38}, "shares_of_the_highest_filled_state_percent": {"N 2p": 12, "Ba 5d": 4, "Ca 3d": 4, "the rest": 80}, "shares_of_the_lowest_empty_state_percent": {"Ba 5d": 33, "N 2p": 25, "Ca 3d": 3, "Au 5d": 1, "the rest": 38}}, "structure": {"cell": {"a": 3.842, "b": 19.836, "c": 4.98}, "sites": [["Ba", "4c", 0, 0.1056, 0.25], ["Ca", "4c", 0, 0.2778, 0.25], ["Au", "4c", 0, 0.4584, 0.25], ["N", "4c", 0, 0.7023, 0.25]], "relaxed_in": "r²SCAN", "starting_structure": "a calculated one, made by putting other elements into a structure from the Materials Project or the Crystallography Open Database and relaxing it with the learned potential PET-OMat"}, "ground_state": {"method": "r²SCAN", "program": "our DFT code", "energy_above_hull_meV_per_atom": 0, "magnetic_order": "none"}, "notes_on_the_results": {"notes": ["The highest energy at which Ba 5p holds most of the states is −12.26 eV, and the next band begins 0.85 eV above that.", "The rest of the states lies in shells that aren't named, such as most elements' outer s, or in no orbital, as between the atoms. At the highest filled state it is so large that the named shells are a poor description. Most metals' empty p shells aren't projected on, so their neighbours' counts and shares take in part of that weight.", "The remaining notes are on the crystal's structure and ground state.", "In r²SCAN, a gap as narrow as this crystal's is often half the real one, or less."]}, "run_times": {"this_property": ["Our DFT code, r²SCAN single point with density of states, 2 runs (8 atoms, 384 k-points, 2,475-point k-mesh for the density of states): 28 to 31 s each on 16 vCPUs (AMD EPYC).", "Of these, the runs added for the analysis of the shells (methods run: r²SCAN) used 7.5 vCPU-minutes.", "Of these, the runs added for the analysis of the band edges (methods run: r²SCAN) used 8.3 vCPU-minutes.", "A calculation may also rest on runs that weren't added for it."]}}